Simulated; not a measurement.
{"formula": "Al2MoO6", "space_group": "P4_2/mnm", "property": "point defect", "of": {"defect": "Mo on Al's site"}, "method": {"name": "HSE06 supercell at one k-point, with the atoms held where r²SCAN left them after a search in PBEsol, and corrected for its size", "program": "VASP 6.6.1, with our DFT code for the band gap and the permittivities, and pydefect 0.10.1 for the correction"}, "notes": ["Charges from +3 to +1 were calculated, in a supercell of 90 atoms whose images lie 9.7 Å apart. There, at one mean-value k-point, away from Γ, VASP relaxed eleven defect structures with PBEsol, and then, with r²SCAN, the best at each charge that the defect held. A relaxation stops, often at its first step in the second functional, once it is predicted to gain under 4 meV more in the first or 8 meV in the second, and that gain is counted. One that runs out of steps may have up to 50 meV left. The size correction (after Kumagai and Oba) uses a static permittivity of 25.", "VASP then ran HSE06 on four of the defect's structures and on the perfect cell, with the atoms held. Those are the states that were stable in r²SCAN or might become so, with any other spin that lay lowest in PBEsol but that neither of the two could hold, and the hybrid hasn't tested any other charge. The valence-band top is the perfect cell's highest level, moved by r²SCAN's step from its k-point to the true top, and the gap of 2.2 eV is HSE06's by our DFT code.", "Where Mo has a partly filled d or f shell, its levels are less sure, since its structures and spins come from semilocal functionals, and a hybrid too can misplace such a shell.", "Only the nearest neighbours are listed, so longer bonds may be left out.", "The remaining notes are on the crystal's structure and ground state.", "The gap in r²SCAN is typically 20 to 30% too narrow, by our tests."], "caution": "Some of these results are doubtful; see the notes after them.", "values": {"host_band_gap_eV": 2.21, "stable_charges": [3, 2, 1, 0], "further_charges_may_be_stable": true, "transition_levels": [{"charges": "+3/+2", "above_valence_band_eV": 1.48, "below_conduction_band_eV": 0.73}, {"charges": "+2/+1", "above_valence_band_eV": 1.64, "below_conduction_band_eV": 0.57}, {"charges": "+1/0", "above_valence_band_eV": null, "below_conduction_band_eV": null}]}, "structure": {"cell": {"a": 4.487, "c": 8.572}, "sites": [["Al", "4e", 0, 0, 0.336], ["Mo", "2a", 0, 0, 0], ["O", "4f", 0.305, 0.305, 0], ["O", "8j", 0.3019, 0.3019, 0.3338]], "relaxed_in": "r²SCAN", "starting_structure": "a calculated one from the Alexandria database"}, "ground_state": {"method": "r²SCAN", "program": "our DFT code", "energy_above_hull_meV_per_atom": 60, "magnetic_order": "none"}, "notes_on_the_results": {"notes": ["As the Fermi level rises through the gap, the defect's charge goes from +3 to +2, then +1, then 0. (+3/+2) lies 1.48 eV above the valence-band top and 0.73 eV below the conduction-band bottom. (+2/+1) lies 1.64 eV above the valence-band top and 0.57 eV below the conduction-band bottom. (+1/0) isn't settled: at a charge of 0, its electron might trap itself in so polar a crystal, and no distortion that would trap it was calculated. It isn't known whether the defect can turn negative.", "Counting from the valence-band top, the study from r²SCAN's energies, in the same gap, has (+3/+2) at 1.27 eV; (+2/+1) unsettled at 2.03 eV; (+1/0) not settled. That study's energy at a charge of +2 isn't plain r²SCAN's, whose self-interaction tends to spread a carrier. The trapped electron's energy is taken from its orbital, as calculated in the same structure without that carrier.", "At a charge of +3, it has 6 O at 1.86 to 1.94 Å, where Al had 6 O at 1.87 to 1.92 Å. At a charge of +2, with one unpaired electron and 72% of the atoms' spin on one Mo, it has 6 O at 1.89 to 1.94 Å, where Al had 6 O at 1.87 to 1.92 Å. At a charge of +1, it has 6 O at 1.92 to 2.02 Å, where Al had 6 O at 1.87 to 1.92 Å.", "At a charge of +3, HSE06 leaves a force of 1.0 eV/Å, net of any in the perfect cell, on an atom, so that state might gain up to some tenths of an eV by relaxing. With self-interaction taken out, the study in r²SCAN traps an electron 0.94 eV from the conduction-band bottom, at a charge of +2. Methods can differ by half an eV or more on such a carrier, even on one structure.", "The charge +2 is stable by only 0.08 eV, which is within this method's error, so it may not be stable at all."], "on_the_method": {"known_error": "This sort of defect wasn't checked systematically, but donors' levels deeper than 0.1 eV were 0.3 eV from measured ones on average, and anion vacancies' 0.5 eV."}}, "run_times": {"this_property": ["Our DFT code, r²SCAN single point (18 atoms, 75 k-points): 9 s on 4 vCPUs (AMD EPYC).", "Our DFT code, HSE06 single point (18 atoms, 108 k-points): 31 s on 16 vCPUs (AMD EPYC).", "Our DFT code, r²SCAN single point with band energies (18 atoms, 128 k-points, bands at 4 k-points): 13 s on 4 vCPUs (Intel Xeon Platinum 8375C).", "Our DFT code, r²SCAN DFPT Γ-point phonons, permittivity and Born charges with their ground state (18 atoms, 128 k-points, further k-points of its own for the field's response): 5 s on one H100 GPU.", "pydefect, finite-size charge corrections, 25 runs: 2 to 4 s each on 4 vCPUs, summing to 61 s.", "Its runs, timed or not, include those on the perfect crystal, and the semilocal search for the defect's structures."]}}